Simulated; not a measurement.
{"formula": "SrPa4O10", "space_group": "I4/mmm", "property": "Bader charges", "method": {"name": "r²SCAN, with Bader's analysis of the density", "program": "our DFT code", "known_error": "In our tests on over 100 crystals, our DFT code's and VASP's mean charges of an element differed by 0.01 e in the median, and by about 0.3 e at most, in perchlorates, where our DFT code's match a calculation with all the electrons."}, "notes": ["Sites are numbered by element in the order of the structure's list, and are given only where an element's atoms differ by 0.05 e or more.", "A Bader charge is not an oxidation state: in a salt it's usually smaller, and in an alloy it also counts how the atoms share the space.", "Our own script averages the atoms' charges, and gives any maximum of the density on a bond between two like atoms of a non-metal or metalloid to those atoms.", "Electrons between the atoms, as in an electride, count as an atom's unless the density has a maximum there.", "The values leave out spin–orbit coupling.", "The remaining notes are on the crystal's structure and ground state.", "Few compounds of Pa have been made, so a missing competing phase is likelier than usual.", "A partly filled 5f shell has several states in r²SCAN, and a calculation can end in one that is up to 0.1 eV per atom above the lowest, with another gap and another ranking of the magnetic orders.", "r²SCAN can give a metal moments that are too large, or that the real one lacks, and can choose the wrong order."], "caution": "The crystal's structure or ground state is in some doubt; see the notes after the results.", "values": {"mean_charges_e": {"Sr": 1.62, "Pa": 2.84, "O": -1.3}, "charges_of_unlike_sites_e": {"Pa1": 2.78, "Pa2": 2.9}, "mean_basin_volumes_Å3": {"Sr": 15.6, "Pa": 15.8, "O": 12.7}}, "structure": {"cell": {"a": 3.843, "c": 27.85}, "sites": [["Sr", "2a", 0, 0, 0], ["Pa", "4e", 0, 0, 0.2001], ["Pa", "4e", 0, 0, 0.4012], ["O", "4d", 0, 0.5, 0.25], ["O", "8g", 0, 0.5, 0.0593], ["O", "8g", 0, 0.5, 0.1535]], "relaxed_in": "r²SCAN", "starting_structure": "a calculated one from the Alexandria database"}, "ground_state": {"method": "r²SCAN", "program": "our DFT code", "energy_above_hull_meV_per_atom": 29, "magnetic_order": "ferromagnetic", "kind_of_order_is_decided_in_this_method": false}, "notes_on_the_results": {"notes": ["The remaining notes are on the crystal's structure and ground state.", "Another structure of this formula, one built by analogy with a form of MgPa₄O₁₀, in space group I4/m, lies 25 meV per atom below the crystal.", "The ground state's moments on protactinium are the spins alone, without the orbital moments that spin–orbit coupling brings. The real moments on protactinium, and their order, may be quite different, or they may vanish.", "The magnetic order is undecided, since the lowest states are too close to rank with confidence.", "The ground state's Fermi level lies about 0.5 eV above a gap of about 2.3 eV, with 2 electrons between them for every 15 atoms. r²SCAN puts the filled 5f levels of protactinium too high and the empty ones too low, which can close a gap, and then makes its magnetic order unreliable. Such salts are usually insulators, so the real crystal may well have a gap.", "Spin–orbit coupling takes the ground state's density of states at the Fermi level from 0.34 to 0.66 per eV per atom. So large a change may come from a sharp peak, and is then unreliable.", "Spin–orbit coupling takes the ground state's largest spin moment from 0.54 to 0.35 μB."]}, "run_times": {"this_property": ["Our DFT code, r²SCAN single point with Bader charges (15 atoms, 484 k-points, spin-polarised): 73 s on 16 vCPUs (Intel Xeon)."]}}